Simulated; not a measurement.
{"material": "A free film of hexagonal (P-3m1) La2O3 with (01-11) faces, 6 layers of cations thick, in a 2×1 cell, at its crystal's own lattice, with 5 × (H2O taken up) on each face of the cell", "series": ["A free film of hexagonal (P-3m1) La2O3 with (01-11) faces, 6 layers of cations thick, in a 2×1 cell, at its crystal's own lattice, with n × (H2O taken up) on each face of the cell. What changes is the number n.", "A free film of hexagonal (P-3m1) La2O3 with (01-11) faces, 6 layers of cations thick, in a 2×1 cell, at its crystal's own lattice, with both faces ended alike. What changes is the ending."], "method": "Plane-wave PAW DFT in VASP 6.6.1, with static nuclei and a 600 eV cutoff, on a neutral periodic film of La24O46H20 with 14 Å of vacuum and a dipole correction. It was cut from the crystal's r²SCAN+rVV10 structure (indexed on a cell of 3.927, 3.927 and 6.079 Å at 90.0°, 90.0° and 120.0°), with a face of 7.855 × 7.237 Å at 74.3°. Energies are on a 1×2 k-mesh that is shifted off Γ. Levels are on a 2×2 one with Γ, which can miss a band's edge, and so are HSE06's energies, as differences from r²SCAN+rVV10's. One-shot HSE06 is HSE06's energy and levels on r²SCAN+rVV10's orbitals, without self-consistency. There is no vibrational energy, substrate or electrode. The learned potential PET-MAD, with an electrostatic term of ours, relaxed 1354 arrangements of a face on 1 cut of the crystal, with the inside held, and then 48 whole films. With its steps, r²SCAN+rVV10 relaxed 6 structures, and this is the lowest that keeps the phase. The others ended +0.02, +0.03, +0.04, +0.05 and +0.06 eV from it. No larger cell was searched, and no other phase unless the film fell into it. Its cations were cut only as they can be in the face's smallest cell. Every atom was free, with no symmetry. The other functionals' values are single points on that structure and on its crystal's. By our own marks, a film keeps its phase if at most a twentieth of its middle layers' bonds break, as few are new, and as vectors they lie within 0.35 Å of the crystal's on average. A bond that moves by over 1.2 Å counts as broken.", "known_errors": ["r²SCAN+rVV10's adsorption energies of water, with no vibrations, against 10 heats measured on oxides' powders: 39% off on average (our mark is 25%), and 10 are too large in size; the changes between them are 59% off (mark 50%), and 26 of 33 go the right way. This missed our marks.", "r²SCAN+rVV10's adsorption energies of water and ammonia, with no vibrations, against 6 from thermal desorption off single faces of TiO2 and MgO: 24% off on average (our mark is 25%), and 5 are too large in size; the changes between them are 40% off (mark 50%), and 6 of 6 go the right way. This met our marks.", "r²SCAN+rVV10's surface energies with water, against 7 measured on powders: 62% off on average (our mark is 25%), and 0 are too large in size; the changes between them are 92% off (mark 50%), and 13 of 17 go the right way. This missed our marks.", "The crystals' ionisation energies in HSE06, one-shot or self-consistent, against 9 from photoemission on oxides and GaN: 7% off on average (our mark is 10%), and 3 are too large in size; the changes between them are 71% off (mark 50%), and 24 of 27 go the right way. This missed our marks.", "A search with twice the effort, from another seed, found a lower form, by over 0.02 J/m², in 3 of 34 films with an ending or moved ions that keep their phase. The largest gain was 0.09 J/m², or 8% of their mean surface energy.", "The records give the forms so found, but a film with no such start may have missed as much.", "With hydrogen on the faces, the levels depend on which of several nearly tied arrangements is lowest. In 33 of our first 94 watered films with several forms, those within 0.1 eV of each other differed by over 0.5 eV in the vacuum's step, and by up to 1.9 eV, or 30% of an ionisation energy.", "In PBEsol, Quantum ESPRESSO's energies for each area differ from VASP's by 1.1% on average, in 82 of our bare films.", "On average over the 28 of our bare La2O3 films that had both, one-shot HSE06 differs from self-consistent HSE06 by 0.1% in the energy for each area, +0.13 eV (+2.4%) in the ionisation energy and +0.15 eV (+3.5%) in the gap."], "thickness_at_the_crystal's_density_nm": 1.78, "r²SCAN+rVV10_phase": "Of the 96 bonds that its middle has as cut, it has broken 0, and it has made 0 new. As vectors they lie 0.09 Å from the crystal's. The coordination there is 5.9. So it keeps its phase.", "energies": {"about": "The film's energy over that of its crystal and the gases, for the area of its two faces, so it's their mean. The cell takes up 10 H2O, as free molecules at 0 K.", "surface_energy_J_per_m2": {"r²SCAN+rVV10": -0.798, "r²SCAN": -0.793, "PBEsol": -0.81, "LDA": -1.206, "one-shot HSE06": -0.655}, "the_compound's_usual_phase": "hexagonal (P-3m1)", "the_film's_energy_over_that_phase's_crystal_and_the_gases_meV_per_cation": {"r²SCAN+rVV10": -227.1, "r²SCAN": -225.7, "PBEsol": -230.6, "LDA": -343.3, "one-shot HSE06": -186.4}, "coverage": "9.14 × (H2O taken up) per nm²", "energy_of_the_change_from_the_bare_film_eV": {"for": "each (H2O taken up)", "r²SCAN+rVV10": -1.182, "r²SCAN": -1.055, "PBEsol": -1.045, "LDA": -1.408, "one-shot HSE06": -0.907, "methods_agree_on_the_sign": "yes"}}, "r²SCAN+rVV10_stress": {"about": "The film's stress beyond its crystal's, as the mean of its two faces. It's positive where a face would shrink, and x is along the cell's first axis.", "surface_stress_N_per_m": {"xx": 0.87, "yy": -0.83, "xy": 0.16}}, "levels_eV": {"the_top's_vacuum_over_the_bottom's": {"r²SCAN+rVV10": 0.0, "r²SCAN": 0.0, "PBEsol": 0.0, "LDA": 0.0}, "about_the_edges": "Against the vacuum beside each face. The film's own edges are its last filled and first empty levels, wherever in the film they lie. The crystal's edges are those of the bulk, placed by the mean potential at the middle layers' cations, so they leave out surface states and confinement.", "the_film's_own_edges": {"r²SCAN+rVV10": {"top": {"ionisation_energy": 5.84, "electron_affinity": 1.66}, "bottom": {"ionisation_energy": 5.84, "electron_affinity": 1.66}, "gap": 4.18}, "one-shot HSE06": {"top": {"ionisation_energy": 6.56, "electron_affinity": 1.13}, "bottom": {"ionisation_energy": 6.55, "electron_affinity": 1.13}, "gap": 5.43}}, "the_crystal's_edges": {"r²SCAN+rVV10": {"top": {"ionisation_energy": 5.88, "electron_affinity": 1.63}, "bottom": {"ionisation_energy": 5.88, "electron_affinity": 1.63}, "gap": 4.25}, "one-shot HSE06": {"top": {"ionisation_energy": 6.6, "electron_affinity": 1.1}, "bottom": {"ionisation_energy": 6.6, "electron_affinity": 1.1}, "gap": 5.5}}, "change_in_the_crystal's_ionisation_energy_from_the_bare_film_as_the_faces'_mean": {"r²SCAN+rVV10": 0.62, "one-shot HSE06": 0.63, "methods_agree_on_the_sign": "yes"}}, "r²SCAN+rVV10_structure": {"about": "Coordinations are Hoppe's effective ones, with their weighted bond lengths. An anion's charge is Bader's, with its hydrogens'. A face's anions are those down to 1.2 Å under its outer layer of cations.", "space_group_within_0.05_A": "P-1", "its_cut_leaves_two_like_faces": true, "the_crystal": {"coordination": 6.0, "bond_A": 2.45, "bader_charge_e": 2.08, "anions": ["4 O on 4 cations at 2.38 Å, -1.36 e", "2 O on 6 cations at 2.71 Å, -1.43 e"]}, "layers_of_cations_from_the_top": {"coordination": [7.0, 6.0, 5.9, 5.9, 6.0, 7.0], "bond_A": [2.498, 2.448, 2.45, 2.45, 2.448, 2.498], "bader_charge_e": [2.15, 2.09, 2.08, 2.08, 2.09, 2.15]}, "spacings_between_them_A": [3.041, 3.017, 2.954, 3.017, 3.041], "their_changes_from_the_crystal's_percent": [2.5, 1.7, -0.5, 1.6, 2.4], "each_face's_anions_and_any_foreign_ones_inside": {"top": ["2 O on 4 cations at 2.40 Å, -1.36 e", "1 O on 5 cations at 2.60 Å, -1.38 e", "1 OH on 1 cation at 2.60 Å, -0.74 e", "2 OH on 2 cations at 2.55 Å, -0.73 e", "2 OH on 3 cations at 2.46 Å, -0.73 e", "1 OH on 5 cations at 2.74 Å, -0.76 e", "1 OH2 on 1 cation at 2.72 Å, -0.06 e", "1 OH2 on 2 cations at 2.81 Å, -0.04 e"], "bottom": ["2 O on 4 cations at 2.40 Å, -1.36 e", "1 O on 5 cations at 2.60 Å, -1.38 e", "1 OH on 1 cation at 2.60 Å, -0.74 e", "2 OH on 2 cations at 2.55 Å, -0.73 e", "2 OH on 3 cations at 2.46 Å, -0.73 e", "1 OH on 5 cations at 2.74 Å, -0.76 e", "1 OH2 on 1 cation at 2.72 Å, -0.06 e", "1 OH2 on 2 cations at 2.82 Å, -0.04 e"]}, "cell_A": [[7.855, 0.0, 0.0], [1.964, 6.965, 0.0], [0.0, 0.0, 36.1]], "fractional_positions": {"H": "0.7661 0.9527 0.8060; 0.4029 0.5703 0.7794; 0.6587 0.2273 0.7785; 0.1861 0.2655 0.7713; 0.6835 0.4369 0.7685; 0.9174 0.5431 0.7673; 0.2235 0.5434 0.7657; 0.9347 0.0546 0.7619; 0.5388 0.0252 0.7612; 0.6132 0.6025 0.7260; 0.1236 0.4520 0.2740; 0.1980 0.0294 0.2388; 0.8019 0.0001 0.2381; 0.5134 0.5113 0.2343; 0.8198 0.5113 0.2326; 0.0535 0.6179 0.2315; 0.5507 0.7891 0.2287; 0.0781 0.8274 0.2215; 0.3341 0.4844 0.2206; 0.9707 0.1020 0.1940", "O": "0.7512 0.0157 0.7824; 0.5963 0.3604 0.7681; 0.2945 0.6437 0.7674; 0.1603 0.3710 0.7541; 0.8080 0.5814 0.7533; 0.9981 0.0542 0.7380; 0.4808 0.0245 0.7370; 0.5680 0.6211 0.7008; 0.0942 0.6400 0.6970; 0.7035 0.1911 0.6858; 0.2084 0.1819 0.6815; 0.7874 0.8198 0.6513; 0.2978 0.8205 0.6476; 0.9037 0.3866 0.6290; 0.4076 0.3828 0.6267; 0.0034 0.9672 0.5980; 0.5127 0.9634 0.5972; 0.6091 0.5696 0.5673; 0.1078 0.5665 0.5668; 0.2135 0.1445 0.5402; 0.7127 0.1492 0.5381; 0.3230 0.7150 0.5160; 0.8206 0.7137 0.5159; 0.9161 0.3409 0.4841; 0.4137 0.3397 0.4839; 0.0240 0.9054 0.4619; 0.5232 0.9101 0.4598; 0.6288 0.4880 0.4332; 0.1276 0.4850 0.4327; 0.2241 0.0912 0.4028; 0.7334 0.0873 0.4020; 0.3291 0.6720 0.3733; 0.8331 0.6678 0.3710; 0.4390 0.2341 0.3524; 0.9495 0.2347 0.3487; 0.5284 0.8727 0.3185; 0.0332 0.8635 0.3142; 0.6427 0.4145 0.3030; 0.1688 0.4335 0.2992; 0.2559 0.0301 0.2630; 0.7386 0.0004 0.2620; 0.9290 0.4732 0.2467; 0.5766 0.6836 0.2459; 0.4424 0.4110 0.2326; 0.1407 0.6944 0.2319; 0.9854 0.0391 0.2176", "La": "0.7936 0.8754 0.7156; 0.2699 0.8700 0.7117; 0.4052 0.3437 0.7060; 0.9288 0.3551 0.7017; 0.0845 0.6551 0.6307; 0.5860 0.6519 0.6298; 0.7160 0.1251 0.6208; 0.2211 0.1234 0.6167; 0.3995 0.4082 0.5477; 0.8977 0.4060 0.5476; 0.0299 0.8775 0.5343; 0.5312 0.8804 0.5340; 0.2055 0.1742 0.4660; 0.7068 0.1770 0.4657; 0.8389 0.6486 0.4524; 0.3372 0.6464 0.4522; 0.5156 0.9312 0.3833; 0.0209 0.9295 0.3792; 0.1507 0.4026 0.3702; 0.6524 0.3993 0.3693; 0.8080 0.6994 0.2983; 0.3316 0.7108 0.2941; 0.4669 0.1846 0.2883; 0.9432 0.1791 0.2844"}}, "run_times": ["a crystal's r²SCAN+rVV10 relaxation in VASP, with steps from PET-MAD (5 atoms): 461 s on 8 vCPUs (AMD EPYC).", "a search of the faces with the learned potential PET-MAD, 5 runs (30 to 90 atoms): 106 to 1,684 s each on 16 vCPUs (AMD EPYC, Intel Xeon).", "a film's r²SCAN+rVV10 relaxation in VASP, with steps from PET-MAD (30 atoms): 1,493 s on 16 vCPUs (AMD EPYC).", "a film's r²SCAN+rVV10 relaxation in VASP, with steps from PET-MAD, 12 runs (90 atoms): 769 to 2,538 s each on 32 vCPUs (AMD EPYC, Intel Xeon).", "relaxations with the learned potential PET-MAD (90 atoms): 66 s on 8 vCPUs (Intel Xeon).", "a film's single points in VASP, in r²SCAN+rVV10, r²SCAN, PBEsol and the LDA, with Bader's charges by critic2 (90 atoms): 3,055 s on 32 vCPUs (AMD EPYC).", "a film's one-shot HSE06 single point in VASP, after one in r²SCAN+rVV10 (90 atoms): 2,574 s on 32 vCPUs (AMD EPYC).", "a crystal's single points in VASP, in r²SCAN+rVV10, r²SCAN, PBEsol and the LDA, with Bader's charges by critic2, 3 runs (5 to 10 atoms): 144 to 205 s each on 8 vCPUs (AMD EPYC, Intel Xeon).", "a crystal's one-shot HSE06 single point in VASP, after one in r²SCAN+rVV10, 3 runs (5 to 10 atoms): 117 to 277 s each on 8 vCPUs (AMD EPYC).", "a film's single points in VASP, in r²SCAN+rVV10, r²SCAN, PBEsol and the LDA, with Bader's charges by critic2 (30 atoms): 619 s on 16 vCPUs (Intel Xeon).", "a film's one-shot HSE06 single point in VASP, after one in r²SCAN+rVV10 (30 atoms): 943 s on 16 vCPUs (AMD EPYC).", "a film's HSE06 single point in VASP, after one in r²SCAN+rVV10 (30 atoms): 4,496 s on 32 vCPUs (AMD EPYC).", "a crystal's HSE06 single point in VASP, after one in r²SCAN+rVV10 (5 atoms): 1,237 s on 16 vCPUs (AMD EPYC).", "a molecule's r²SCAN+rVV10 relaxation in VASP, and its single points in the other functionals (3 atoms): 457 s on 16 vCPUs (AMD EPYC)."]}